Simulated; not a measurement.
{"formula": "VRe2O9", "space_group": "Cmc2_1", "property": "piezoelectric response", "method": {"name": "r²SCAN+U+rVV10 (U = 1 eV on V), from the Berry phases and stresses of strained cells, the Born charges and the vibrations at Γ, at 0 K, with those charges from Berry phases, and with the electronic permittivity in HSE06, in its magnetic order and averaged over that order's domains", "program": "dft", "known_error": "In our tests of r²SCAN on three crystals like wurtzite, d₃₃ was 2 to 20% from the measured one, and a soft crystal's coefficients, or those whose electrons' and atoms' parts largely cancel, can be much further off; none of those tests was on a magnet."}, "notes": ["Perturbation theory here doesn't take r²SCAN with spin, so the electronic permittivity, on which k² and g rest in part, is HSE06's. In our tests HSE06's electronic permittivity was 5% below the measured one in MnO, and 7 to 25% below PBEsol+U's in four oxides.", "The coefficients are the independent ones of one structural domain, in Voigt's notation, with x along a and y in the plane of a and b. e is for a held strain, and d for a free crystal. Both change sign in the inverted crystal.", "The values leave out spin–orbit coupling.", "The remaining notes are on the crystal's structure and ground state.", "r²SCAN+U+rVV10 can choose the wrong magnetic order, or give one to a crystal that really has none.", "A U can give moments to a compound with one d electron that really has none, as it does the metal SrVO₃, and VO₂, whose ions really pair."], "structure": {"cell": {"a": 5.675, "b": 14.418, "c": 8.733}, "sites": [["V", "4a", 0, 0.1153, 0], ["Re", "4a", 0, 0.2265, 0.4144], ["Re", "4a", 0, 0.4728, 0.0937], ["O", "4a", 0, 0.0623, 0.8434], ["O", "4a", 0, 0.1312, 0.5286], ["O", "4a", 0, 0.1901, 0.2268], ["O", "4a", 0, 0.3939, 0.2402], ["O", "4a", 0, 0.4158, 0.9227], ["O", "8b", 0.2491, 0.4563, 0.6063], ["O", "8b", 0.2446, 0.2119, 0.9583]], "relaxed_in": "r²SCAN+U+rVV10 (U = 1 eV on V)", "starting_structure": "a measured one from the Crystallography Open Database"}, "values": {"largest_longitudinal_e_C_per_m2": 0.13, "largest_longitudinal_d_pC_per_N": 4.1, "largest_shear_d_pC_per_N": 7.4, "size_of_hydrostatic_d_pC_per_N": 1.5, "largest_longitudinal_g_mV_m_per_N": 84.6, "largest_thickness_coupling_k2_percent": 0.6, "largest_shear_thickness_coupling_k2_percent": 2.1, "largest_clamped_film_e31f_C_per_m2": 0.25, "largest_harvesting_figure_GPa": 1.3, "e_C_per_m2": {"e15": -0.13, "e24": 0.05, "e31": 0.11, "e32": 0.21, "e33": -0.13}, "d_pC_per_N": {"d15": -5.1, "d24": 2.1, "d31": 0.5, "d32": 5.0, "d33": -4.1}, "elastic_constants_GPa": {"C11": 109, "C12": 29.4, "C13": 22.2, "C22": 52.5, "C23": 16.7, "C33": 54.3, "C44": 22.0, "C55": 25.7, "C66": 29.7}}, "ground_state": {"method": "r²SCAN+U+rVV10", "program": "dft", "energy_above_hull_meV_per_atom": 0, "magnetic_order": "antiferromagnetic"}, "notes_on_the_results": {"notes": ["The longitudinal e is largest in size along c, at −0.13 C/m². Of that, +0.19 comes from the electrons with the atoms held, and −0.32 from the atoms' shifts, to which the vibration at 923 cm⁻¹ (89% O and 11% Re, by kinetic energy) gives −0.26.", "A plate's most nearly longitudinal thickness vibration has a coupling k² of up to 0.6%, with the plate's normal along c. Along it, the static permittivity with the cell held is 5.3, and the stiffness against stretching is 54 GPa. A shear thickness vibration's k² is up to 2.1%, with the normal along (x, y, z) = (0.00, 0.56, 0.83). Its motion is along (x, y, z) = (0.00, 0.82, −0.58), with an e of 0.14 C/m² in size and a stiffness at zero field of 18.9 GPa. The static permittivity along that normal is 5.3.", "In a film that its substrate holds in the plane, the transverse coefficient e₃₁,f, which is the charge on its faces for a stretch in the plane, is up to 0.25 C/m² in size, with the film's normal along c. With that normal, e₃₁,f is +0.25 C/m² for a stretch along (x, y, z) = (0.00, 1.00, 0.00), against +0.16 for one across that. Of the +0.25, −0.15 comes from the electrons with the atoms held, and +0.40 from the atoms' shifts. The harvesting figure e₃₁,f²/ε is up to 1.3 GPa, with the normal along c, where the film's relative permittivity is 5.3.", "In size, the largest longitudinal d is 4.1 pC/N, along c. The largest voltage coefficient g of a plate with electrodes on its faces, which is d over the free crystal's permittivity, both along its normal, is 84.6 mV m/N, along c. The largest shear coefficient of any cut is 7.4 pC/N in size, with the field along (x, y, z) = (0.00, 0.55, 0.84), and the shear in a plane that contains the field. The hydrostatic coefficient, which is the polarisation that an equal pressure on all sides gives, is 1.5 pC/N in size. For a field along the polar axis, in whichever sense gives the larger result, the least of the three principal strain coefficients is −4.1 pC/N.", "For comparison, the crystal was relaxed again and calculated wholly in PBEsol, with a U of 2.4 eV on V, without dispersion forces. Its volume there is 5.1% larger. Its gap on the k-mesh is then 2.06 eV. That gives a largest longitudinal e of 0.17 C/m² and d of 7.7 pC/N. That relaxation, and any run in PBEsol with phonons or Berry phases, count in this record's times, but not in its values."]}, "run_times": {"this_property": ["r²SCAN+U+rVV10 finite-difference Γ-point phonons with their ground state (48 atoms, 24 k-points, spin-polarised): 83 min on 16 vCPUs (AMD EPYC).", "r²SCAN+U+rVV10 single point with Berry-phase polarisation, 82 runs (48 atoms, spin-polarised): from 67 s (36 k-points) to 2.6 min (48 k-points) on 16 vCPUs, summing to 2.7 h.", "HSE06 single point (48 atoms, 6 k-points, spin-polarised): 13 min on 16 vCPUs (AMD EPYC).", "HSE06 DFPT permittivity and Born charges with their ground state (48 atoms, 6 k-points, further k-points of its own for the field's response, spin-polarised): 43 min on 32 vCPUs (Intel Xeon).", "PBEsol+U single point, 2 runs (48 atoms, 18 k-points, spin-polarised): 27 to 29 s each on 16 vCPUs (AMD EPYC).", "PBEsol+U search for the lowest filling of the orbitals (48 atoms, 4 k-points, spin-polarised, light settings): 38 s on 4 vCPUs (AMD EPYC).", "PBEsol+U relaxation, 2 runs (48 atoms, spin-polarised): 74 s (60 k-points, 2 steps) and 80 s (18 k-points, 8 steps) on 16 vCPUs (AMD EPYC).", "PBEsol+U single point with band energies, 2 runs (48 atoms, 60 k-points, spin-polarised): 2.2 min (bands at 31 k-points) and 3.2 min (bands at 63 k-points) on 16 vCPUs (AMD EPYC).", "PBEsol+U DFPT Γ-point phonons, permittivity and Born charges with their ground state (48 atoms, 24 k-points, further k-points of its own for the field's response, spin-polarised): 30 min on 16 vCPUs (AMD EPYC).", "PBEsol+U single point with Berry-phase polarisation, 9 runs (48 atoms, 36 k-points, spin-polarised): 47 to 77 s each on 16 vCPUs (AMD EPYC), summing to 9.1 min.", "Together these used 104 vCPU-hours."]}}